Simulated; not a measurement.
{"material": "rutile TiO₂ with 1 Si for Ti in 16 formula units, stress-free", "wanted": "its permittivity, soft modes and gap, as a capacitor's dielectric", "series": ["rutile TiO₂ with 1 M for Ti in 16 formula units, stress-free: M changes", "rutile TiO₂ with n times 1 Si for Ti, in the lowest arrangement found, stress-free: the share changes", "rutile TiO₂ with n times 1 Si for Ti, with its cations in a quasi-random order, stress-free: the share changes"], "method": "Plane-wave PAW DFT in VASP 6.6.1 (a patched build, r10), at 0 K and without spin, in a neutral periodic cell, Ti₁₅SiO₃₂. It has a cutoff of 600 eV, mostly the GW potentials, a correction for Pulay stress, and 8 k-points, moved a quarter of a step off Γ. The learned potential PET-MAD searched for distortions from 34 shaken starts, and PBEsol relaxed its lowest minimum. Each functional relaxed the atoms and the lattice itself, and went on downhill wherever a vibration at Γ was unstable, alone or with a strain, whose stiffness was taken from the learned potential. So only distortions with this cell's period were tried. Force constants are by central differences: along all 141 directions in PBEsol, and along the soft and polar ones (14 in r²SCAN+rVV10 and 14 in the LDA) in the others, with PBEsol's between the rest. Optical permittivities and Born charges are by perturbation theory, which VASP doesn't have for meta-GGAs. So each permittivity that is labelled r²SCAN+rVV10 has that functional's structure and forces, but PBEsol's optical part and Born charges on that structure. For fields of 1 MV/cm, the atoms are relaxed at fixed strain under the field's forces on their zero-field Born charges, with the symmetry that the field leaves. Gaps are on a finer mesh through Γ. A hybrid's is for the r²SCAN+rVV10 structure, as PBEsol's gap there plus the hybrid's change from it on a coarse mesh. The dielectric-dependent hybrid is PBE0 with its share of exact exchange set to 1 over PBEsol's mean optical permittivity there.", "definitions": "Permittivities are relative and at fixed strain, for one domain with classical ions at 0 K, and have no part from moving walls, hopping defects or carriers. a, b and c are the conventional axes of the ideal rutile structure, as this cell deforms them. Where it shears them, values along a, b and c are along the three perpendicular directions that lie nearest to them. A mean is a third of the trace. A numerical range is for every force constant being 0.1 eV/Å² stiffer or softer, and a permittivity is given as over a value where a direction that carries a dipole is too flat to resolve. The permittivity between two fields is the change in electric displacement over the change in field, each applied to the relaxed cell. An axis's soft mode is the lowest transverse vibration that gives at least a tenth of the ions' permittivity along it, or else the one that gives most. Where several give about a tenth, a slight change in the forces can change which that is. A negative frequency is an imaginary one. A polar distortion is one that allows a polarisation which the ions on their ideal sites wouldn't, and may be only a dopant's off-centring. Shifts are from the nearest ideal sites, less the anions' mean shift. Their polarisation has no part from the electrons, and includes that of the atoms that move around a dopant or vacancy, which isn't ferroelectricity. Space groups hold within 0.012 Å, and coordinations are Hoppe's effective ones. A cell's framework is the bonds of the cations on Ti's sites, up to 1.3 times each one's mean length. The cell counts as its phase while it keeps most of the ideal framework's bonds, gains few others, and keeps roughly its shape, so it may be tilted, distorted, or rebuilt around a dopant.", "known_errors": ["Against measurements, where the first method is judged by marks that were set beforehand. In these checks alone, a cell with any polar distortion counts as having a 1/ε of 0, since none of the measured crystals is ferroelectric.", "1/ε of rutile, anatase, SnO₂ and GeO₂ at room temperature, in r²SCAN+rVV10, PBEsol and the LDA: 7 values are off by a mean 27%, 31% and 21%, or with signs −23%, −31% and −19% (mark 20%). That misses.", "1/ε of rutile, titanates and BaZrO₃ under 50 K, in r²SCAN+rVV10, PBEsol and the LDA: 6 values are off by a mean 32%, 49% and 31%, or with signs −27%, −49% and −2.7% (mark 20%). That misses.", "1/ε between undoped oxides or their axes, in r²SCAN+rVV10, PBEsol and the LDA: 20 changes are off by 23%, 24% and 26% of their mean size (mark 50%); the sign is right in 20, 20 and 20 of 20 (mark 80%). That passes. Scored again afterwards, with each polar cell's own permittivity: 20 changes are off by 24%, 26% and 26% of their mean size; the sign is right in 20, 19 and 20 of 20.", "1/ε with doping or alloying, in rutile, perovskites and MgO, where Al in rutile has only a sign, in r²SCAN+rVV10, PBEsol and the LDA: 7 changes are off by 132%, 122% and 136% of their mean size (mark 50%); the sign is right in 8, 5 and 7 of 10 (mark 80%). That misses. Scored again afterwards, with each polar cell's own permittivity: 7 changes are off by 62%, 72% and 63% of their mean size; the sign is right in 8, 6 and 7 of 10.", "SrTiO₃'s permittivity between ±1 MV/cm at room temperature, from a fit that is probably extrapolated, and which of two directions in rutile a field lowers more, in r²SCAN+rVV10, PBEsol and the LDA: 1 value is off by 39%, 54% and 17%, or with signs 39%, 54% and 17% (mark 30%); the sign is right in 1, 1 and 1 of 1 (mark 100%). That misses.", "Undoped oxides' soft modes at room temperature, in r²SCAN+rVV10, PBEsol and the LDA: 11 values are off by a mean 17%, 27% and 15%, or with signs −14%, −27% and −9% (mark 15%). That misses.", "Undoped oxides' lattice constants at room temperature, in r²SCAN+rVV10, PBEsol and the LDA: 12 values are off by a mean 0.2%, 0.3% and 1.2%, or with signs −0.2%, −0.3% and −1.2% (mark 0.5%). That passes.", "Undoped oxides' optical permittivity, which for the first method is PBEsol's on its structure, in r²SCAN+rVV10, PBEsol and the LDA: 7 values are off by a mean 15%, 16% and 15%, or with signs 15%, 16% and 15% (mark 10%). That misses.", "Undoped oxides' gaps, mostly optical ones, in HSE06, the dielectric-dependent hybrid, r²SCAN+rVV10, PBEsol and the LDA: 18 values are off by a mean 8%, 6%, 29%, 42% and 40%, or with signs −2.6%, 3.0%, −29%, −42% and −40% (mark 10%); 11 changes are off by 38%, 20%, 38%, 48% and 43% of their mean size (mark 50%); the sign is right in 10, 11, 10, 9 and 10 of 11 (mark 80%). That passes.", "Undoped rutile TiO₂ is much too soft here. Its permittivity in r²SCAN+rVV10 is about 270 along a and 440 along c, against a measured 90 and 167 at room temperature, and 115 and 251 at 4 K (Samara and Peercy). So it probably turns polar too readily with strain or dopants. In PBEsol even the stress-free crystal distorts, by its vibration at (½, ½, ¼), which the real one doesn't.", "A ferroelectric cell's permittivity is that of one frozen domain. So a dopant or strain that makes it more polar can lower it here, and yet raise it at room temperature, by bringing the Curie point nearer. No such permittivity has a check against measurements.", "A finer k-mesh moved a soft mode's force constant by up to 0.1 eV/Å² in rutile, anatase and SrTiO₃, which is about 3% of a permittivity of 100, and 30% of one of 1,000. Equivalent axes can differ by as much. Four cases were repeated whole on finer meshes, which moved their gaps by under 1%.", "In the first 63 repeats in Quantum ESPRESSO, with other potentials, PBEsol's 1/ε differed by a median 3%. Soft crystals differed more: KTaO₃'s permittivity was about 330 here and 2,500 there, and BaO's 109 and 75.", "A doped cell is one arrangement, and not an average over them. So the arrangement, and the cell's shape, can decide the sign of a change, and of a trend with the share.", "The learned potential slightly favours polar forms. Of the first 135 cells that were searched again from another seed, two ended lower, by 1 and 4 meV per formula unit. "], "doubts": ["Some of these results are doubtful; see the notes after them."], "static_permittivity_along_a_b_c": {"r²SCAN+rVV10": [148, 148, 379], "PBEsol": [174, 174, 540], "LDA": [128, 128, 279]}, "mean_static_permittivity": {"r²SCAN+rVV10": 225, "PBEsol": 297, "LDA": 178}, "principal_static_permittivities": {"r²SCAN+rVV10": [145, 150, 379], "PBEsol": [167, 181, 540], "LDA": [121, 136, 279]}, "optical_permittivity_along_a_b_c": {"PBEsol on the r²SCAN+rVV10 structure": [7.03, 7.03, 8.44], "PBEsol": [6.95, 6.95, 8.38], "LDA": [7.07, 7.07, 8.46]}, "along c (the most polarisable axis in PBEsol)": {"static_permittivity's_numerical_range": {"r²SCAN+rVV10": [328, 459], "PBEsol": [451, 700], "LDA": [255, 310]}, "permittivity_between_fields_of_±1_MV_per_cm": {"r²SCAN+rVV10": 211, "PBEsol": 270, "LDA": 195}, "polarisation_gained_in_each_field_uC_per_cm2": {"r²SCAN+rVV10": [18.63, 18.63], "PBEsol": [19.15, 28.56], "LDA": [17.16, 17.16]}, "energy_stored_in_each_field_J_per_cm3": {"r²SCAN+rVV10": [7.86, 7.86], "PBEsol": [7.99, 8.04], "LDA": [7.49, 7.49]}}, "soft_mode_along_a_b_c_per_cm": {"r²SCAN+rVV10": [103, 103, 52], "PBEsol": [91, 91, 48], "LDA": [104, 104, 64]}, "its_share_of_the_ions'_permittivity": {"r²SCAN+rVV10": [0.24, 0.24, 0.59], "PBEsol": [0.27, 0.27, 0.64], "LDA": [0.19, 0.19, 0.48]}, "the_cell's_lowest_and_highest_optical_vibration_per_cm": {"PBEsol": [48, 807]}, "gap_eV": {"r²SCAN+rVV10": 2.15, "PBEsol": 1.79, "LDA": 1.75, "HSE06": 3.32, "dielectric-dependent hybrid": 2.97}, "dielectric-dependent_hybrid's_share_of_exact_exchange": 0.133, "space_group": {"r²SCAN+rVV10": "Fmmm", "PBEsol": "Fmm2, with a polar distortion", "LDA": "Fmmm"}, "a_b_c_A": {"r²SCAN+rVV10": [4.559, 4.559, 2.937], "PBEsol": [4.569, 4.569, 2.927], "LDA": [4.529, 4.529, 2.907]}, "angles_deg": {"r²SCAN+rVV10": [90.0, 90.0, 89.9], "PBEsol": [90.0, 90.0, 89.9], "LDA": [90.0, 90.0, 89.9]}, "volume_per_formula_unit_A3": {"r²SCAN+rVV10": 30.53, "PBEsol": 30.56, "LDA": 29.81}, "mean_polar_shift_of_Ti_along_a_b_c_A": {"r²SCAN+rVV10": [0.0, 0.0, 0.0], "PBEsol": [0.0, 0.0, 0.013], "LDA": [0.0, 0.0, 0.0]}, "polarisation_of_the_ions'_shifts_by_formal_charges_uC_per_cm2": {"r²SCAN+rVV10": 0.0, "PBEsol": 2.5, "LDA": 0.0}, "what_explains_them_in_r²SCAN+rVV10": {"by_element": {"Ti": {"mean_bond_A": 1.95, "shortest_bond_A": 1.884, "coordination": 5.9, "largest_shift_A": 0.11, "mean_PBEsol_born_charge_along_a_b_c_e": [6.06, 6.06, 7.46]}, "Si": {"mean_bond_A": 1.81, "shortest_bond_A": 1.796, "coordination": 6.0, "largest_shift_A": 0.0, "mean_PBEsol_born_charge_along_a_b_c_e": [5.2, 5.2, 4.96]}, "O": {"largest_shift_A": 0.15, "mean_PBEsol_born_charge_along_a_b_c_e": [-3.01, -3.01, -3.65]}}, "framework's_bonds": {"ideal": 96, "lost": 0, "new": 0}, "valence_edge": {"over_the_mean_potential_at_the_oxygen_cores_eV": 122.85, "elements'_shares": {"O": 0.97}}, "conduction_edge": {"over_the_mean_potential_at_the_oxygen_cores_eV": 125.0, "elements'_shares": {"Ti": 0.95}}}, "changes": {"from": "rutile TiO₂, stress-free", "1000 over the mean static permittivity": {"r²SCAN+rVV10": 1.3, "PBEsol": 1.3, "LDA": 1.5, "methods_agree_on_the_sign": "yes"}, "the permittivity between fields of ±1 MV/cm along the most polarisable axis": {"r²SCAN+rVV10": -93.0, "PBEsol": -145.0, "LDA": -77.0, "methods_agree_on_the_sign": "yes"}, "the gap, in eV": {"r²SCAN+rVV10": -0.06, "PBEsol": -0.08, "LDA": -0.09, "HSE06": -0.08, "dielectric-dependent hybrid": -0.03, "methods_agree_on_the_sign": "yes"}}, "r²SCAN+rVV10_structure": {"cell_A": [[4.563, 4.563, 5.874], [4.563, 4.563, -5.874], [-4.556, 4.556, -5.874]], "fractional_positions": {"Ti": "0.1250 0.3750 0.0000; 0.0038 0.9962 0.0090; 0.3750 0.1250 0.0000; 0.0075 0.5090 0.5000; 0.3796 0.6204 0.5000; 0.2425 0.2410 0.5000; 0.6250 0.3750 0.5000; 0.4910 0.9925 0.5000; 0.8704 0.1296 0.5000; 0.2462 0.7538 0.9910; 0.6250 0.8750 0.0000; 0.4948 0.5052 0.9910; 0.8750 0.6250 0.0000; 0.7552 0.2448 0.0090; 0.7590 0.7575 0.5000", "Si": "0.1250 0.8750 0.5000", "O": "0.1049 0.0817 0.5000; 0.2224 0.2776 0.6948; 0.4744 0.0285 0.6960; 0.0276 0.4724 0.3052; 0.0966 0.5994 0.9974; 0.2785 0.2244 0.3040; 0.1534 0.1506 0.0026; 0.3468 0.3492 0.9974; 0.5992 0.0968 0.0026; 0.0260 0.9740 0.8040; 0.2682 0.7318 0.7864; 0.1451 0.6683 0.5000; 0.3317 0.8549 0.5000; 0.5280 0.4720 0.8040; 0.2240 0.7760 0.1960; 0.4010 0.4035 0.5000; 0.5965 0.5990 0.5000; 0.7801 0.2199 0.8102; 0.4699 0.5301 0.1898; 0.6535 0.1510 0.5000; 0.8490 0.3465 0.5000; 0.7220 0.2780 0.1960; 0.9818 0.0182 0.2136; 0.7224 0.7776 0.6948; 0.9715 0.5256 0.6960; 0.5276 0.9724 0.3052; 0.4006 0.9034 0.9974; 0.7756 0.7215 0.3040; 0.6508 0.6532 0.9974; 0.8494 0.8466 0.0026; 0.9032 0.4008 0.0026; 0.9183 0.8951 0.5000"}}, "notes_on_the_results": {"doubts": ["In PBEsol a vibration that carries a dipole is so soft that the static permittivity along c (the most polarisable axis in PBEsol) is uncertain by more than 20%.", "The cell has a polar distortion in PBEsol but not in r²SCAN+rVV10 and the LDA, so their static permittivities lie on opposite sides of a polar instability.", "In PBEsol a field of 1 MV/cm seems to switch the cell to another polarisation or form, which may even lie slightly lower, so the permittivity between the fields includes that jump, and may not be reversible.", "In PBEsol the cell is polar, so its permittivity may be a frozen ferroelectric's, and far from that at room temperature."]}, "run_times": ["a search with the learned potential PET-MAD, 4 runs (48 atoms): 147 to 202 s each on 16 vCPUs (AMD EPYC).", "PBEsol relaxation in VASP, 8 runs (48 atoms): 97 to 636 s each on 32 vCPUs (AMD EPYC, Intel Xeon).", "PBEsol forces on displaced atoms in VASP, 10 runs (48 atoms): 1,013 to 2,503 s each on 32 vCPUs (AMD EPYC, Intel Xeon).", "r²SCAN+rVV10 relaxation in VASP, 5 runs (48 atoms): 546 to 1,544 s each on 32 vCPUs (AMD EPYC, Intel Xeon).", "PBEsol permittivity and Born charges by perturbation theory in VASP, 3 runs (48 atoms): 1,899 to 4,062 s each on 32 vCPUs (AMD EPYC).", "r²SCAN+rVV10 forces on displaced atoms in VASP, 6 runs (48 atoms): 844 to 1,464 s each on 32 vCPUs (AMD EPYC, Intel Xeon).", "r²SCAN+rVV10 relaxation under constant forces in VASP, 2 runs (48 atoms): 2,375 to 2,460 s each on 32 vCPUs (AMD EPYC).", "r²SCAN+rVV10 levels on a fine mesh in VASP (48 atoms): 1,378 s on 32 vCPUs (AMD EPYC).", "PBEsol relaxation under constant forces in VASP, 3 runs (48 atoms): 690 to 1,345 s each on 32 vCPUs (AMD EPYC, Intel Xeon).", "PBEsol levels on a fine mesh in VASP, 5 runs (48 atoms): 669 to 1,011 s each on 32 vCPUs (AMD EPYC, Intel Xeon).", "LDA relaxation in VASP, 4 runs (48 atoms): 159 to 899 s each on 32 vCPUs (AMD EPYC, Intel Xeon).", "LDA forces on displaced atoms in VASP, 3 runs (48 atoms): 590 to 1,410 s each on 32 vCPUs (AMD EPYC, Intel Xeon).", "LDA permittivity and Born charges by perturbation theory in VASP (48 atoms): 2,865 s on 32 vCPUs (Intel Xeon).", "LDA relaxation under constant forces in VASP (48 atoms): 1,045 s on 32 vCPUs (AMD EPYC).", "LDA levels on a fine mesh in VASP (48 atoms): 972 s on 32 vCPUs (AMD EPYC).", "HSE06 single point in VASP, 4 runs (48 atoms): 1,268 to 1,852 s each on 32 vCPUs (AMD EPYC, Intel Xeon).", "dielectric-dependent hybrid single point in VASP (48 atoms): 1,423 s on 32 vCPUs (AMD EPYC)."]}